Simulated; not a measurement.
{"formula": "Sc4IrPt2", "space_group": "R-3m", "property": "plasma frequency and Fermi velocity", "method": {"name": "r²SCAN", "program": "The DFT code and BoltzTraP2 26.3.1", "known_error": "In our tests on 28 metals, its plasma frequencies missed the measured ones by 13% in the median and were mostly too high, most of all in the magnets Fe and FeSn, at 1.7 and 2.6 times the measured."}, "notes": ["BoltzTraP2 interpolated the bands from 169 irreducible k-points. The sums over the Fermi surface are at 300 K, without spin–orbit coupling. The plasma frequency is Drude's, unscreened. All electrons are taken to have one mean free path λ, which isn't calculated. Correlations that make electrons heavier are left out."], "values": {"plasma_frequency_eV": 3.71, "rms_fermi_velocity_1e5_m_per_s": 5.29, "resistivity_times_mean_free_path_1e-16_ohm_m2": 19.3, "lowest_plasma_frequency_eV": 3.54, "highest_plasma_frequency_eV": 3.79, "resistivity_times_mean_free_path_along_best_axis_1e-16_ohm_m2": 18.3, "resistivity_times_mean_free_path_along_worst_axis_1e-16_ohm_m2": 21.6}, "structure": {"cell": {"a": 4.562, "c": 22.37}, "sites": [["Sc", "6c", 0, 0, 0.1257], ["Sc", "6c", 0, 0, 0.3764], ["Ir", "3a", 0, 0, 0], ["Pt", "6c", 0, 0, 0.2505]], "relaxed_in": "r²SCAN", "starting_structure": "a calculated one from the Alexandria database"}, "ground_state": {"method": "r²SCAN", "program": "dft", "energy_above_hull_meV_per_atom": 0, "magnetic_order": "none"}, "notes_on_the_results": {"notes": ["The plasma frequency is 3.79 eV in the ab plane and 3.54 along c, with a root mean square of 3.71. On their own k-mesh, these sums have 0.36 states per eV and atom at the Fermi level.", "The resistivity times λ is 18.3 × 10⁻¹⁶ Ω m² in the ab plane and 21.6 along c, with a harmonic mean of 19.3."]}, "run_times": {"this_property": ["r²SCAN single point with band energies, 2 runs (7 atoms, 392 k-points): 13 s (bands at 58 k-points) and 17 s (bands at 169 k-points) on 4 vCPUs (AMD EPYC).", "r²SCAN single point with band energies (7 atoms, 392 k-points, bands at 320 k-points): 12 s on 16 vCPUs (AMD EPYC).", "BoltzTraP2, band interpolation and Boltzmann transport, 2 runs (7 atoms): 3 s (3 bands, 58 irreducible k-points) and 3 s (4 bands, 169 irreducible k-points) on 4 vCPUs (AMD EPYC).", "Together these used 5.6 vCPU-minutes."]}}